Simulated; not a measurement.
{"formula": "C18H22N2O10", "space_group": "P-1", "property": "orbital make-up of the electronic states", "method": {"name": "r²SCAN+rVV10, with Löwdin's projections of the states", "program": "our DFT code", "known_error": "In our tests on 61 crystals, our DFT code and VASP agreed within 0.05 eV on a centre and 1 point on a share nine times in ten, but another choice of orbitals often changes a share by 10 to 60% of itself, and typically moves a centre by 0.1 eV, or by 0.3 for an early metal's d and 0.7 for a metal's p."}, "notes": ["Our DFT code projects the states on free atoms' orbitals, made orthogonal by Löwdin's method, and our own script averages over energy, so counts and shares are approximate.", "A shell's centre is the mean energy of the middle 80% of its filled states, over all its element's atoms, and its marks are the means around their 10% and 90% points. Its count includes its share of the bonds, so a formally empty shell has one too.", "Energies are from the valence-band top, and states are counted down to −12 eV. A shell may have gaps between its marks, so its centre is a mean and needn't be a level. Weight in a distant band can pull a mark far out, and the centre too.", "The shares of the highest filled and the lowest empty state are means over any states that are degenerate with them. Those within 0.3 eV can differ, since a flatter band nearby can outweigh that state.", "The rest of the states lies in shells that aren't named, such as most elements' outer s, or in no orbital, as between the atoms.", "The remaining notes are on the crystal's structure and ground state.", "In a crystal of molecules, the gap in r²SCAN+rVV10 was typically 35 to 45% narrower than by G₀W₀ in our tests."], "caution": "Some of these results are doubtful; see the notes after them.", "structure": {"cell": {"a": 6.813, "b": 6.881, "c": 10.325, "alpha": 95.68, "beta": 110.79, "gamma": 97.25}, "sites": [["C", "2i", 0.0051, 0.0512, 0.2125], ["C", "2i", 0.0183, 0.4711, 0.9424], ["C", "2i", 0.0357, 0.2744, 0.4604], ["C", "2i", 0.1402, 0.8755, 0.6113], ["C", "2i", 0.1543, 0.9887, 0.7355], ["C", "2i", 0.1784, 0.2053, 0.2805], ["C", "2i", 0.1907, 0.3161, 0.4054], ["C", "2i", 0.2094, 0.5619, 0.9196], ["C", "2i", 0.3421, 0.2566, 0.222], ["H", "2i", -0.0106, 0.9646, 0.1147], ["H", "2i", 0.0475, 0.3556, 0.5589], ["H", "2i", 0.0914, 0.6457, 0.1387], ["H", "2i", 0.2889, 0.1069, 0.7902], ["H", "2i", 0.3252, 0.4342, 0.4608], ["H", "2i", 0.3072, 0.9781, 0.1147], ["H", "2i", 0.3296, 0.8097, 0.3972], ["H", "2i", 0.3582, 0.5256, 0.7904], ["H", "2i", 0.4032, 0.0258, 0.6093], ["H", "2i", 0.413, 0.6633, 0.3099], ["H", "2i", 0.4715, 0.1669, 0.0825], ["O", "2i", 0.2241, 0.4689, 0.8069], ["O", "2i", 0.2916, 0.906, 0.557], ["O", "2i", 0.3381, 0.7058, 0.9965], ["O", "2i", 0.3914, 0.8005, 0.3254], ["O", "2i", 0.4574, 0.4263, 0.2586], ["N", "2i", 0.3633, 0.1247, 0.1263]], "relaxed_in": "r²SCAN+rVV10", "starting_structure": "a measured one from the Crystallography Open Database"}, "values": {"filled_shells": {"C 2p": {"electrons_per_atom": 2.6, "centre_eV": -5.08, "lower_mark_eV": -9.5, "upper_mark_eV": -1.1}, "H 1s": {"electrons_per_atom": 0.5, "centre_eV": -6.8, "lower_mark_eV": -10.1, "upper_mark_eV": -3.5}, "O 2p": {"electrons_per_atom": 4.7, "centre_eV": -4.3, "lower_mark_eV": -8.6, "upper_mark_eV": -1.5}, "N 2p": {"electrons_per_atom": 4.1, "centre_eV": -5.79, "lower_mark_eV": -10.0, "upper_mark_eV": -1.5}}, "shares_within_0.3_eV_of_the_valence_band_top_percent": {"C 2p": 72, "O 2p": 23, "N 2p": 4, "the rest": 1}, "shares_within_0.3_eV_of_the_conduction_band_bottom_percent": {"C 2p": 69, "O 2p": 27, "the rest": 3}, "shares_of_the_highest_filled_state_percent": {"C 2p": 73, "O 2p": 21, "N 2p": 5, "the rest": 1}, "shares_of_the_lowest_empty_state_percent": {"C 2p": 69, "O 2p": 26, "H 1s": 1, "the rest": 4}}, "ground_state": {"method": "r²SCAN+rVV10", "program": "our DFT code", "energy_above_hull_meV_per_atom": 150, "magnetic_order": "none"}, "notes_on_the_results": {"notes": ["What a shell has below the lowest energy that is counted, as in the 2s bands of N, O and F, is left out, so its count can be short. That limit may run through a band here, so the marks and centres of H 1s may depend on it.", "The remaining notes are on the crystal's structure and ground state.", "Its volume ends 10% smaller than in the measured structure from which it began. The calculation leaves out thermal and zero-point expansion."]}, "run_times": {"this_property": ["Our DFT code, r²SCAN+rVV10 single point with density of states (52 atoms, 48 k-points, 486-point k-mesh for the density of states): 2.1 min on 16 vCPUs (Intel Xeon)."]}}